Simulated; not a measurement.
{"formula": "Sr3IrC4", "space_group": "C2/m", "property": "relaxed structure and formation energy", "method": {"name": "r²SCAN", "program": "dft", "known_error": "On alloys and other crystals with few anions or none in our tests, it missed measured formation enthalpies by 0.05 eV per atom and volumes by 1.5% on average. Its competing phases and elements may have used any of our builds. Put on one zero, their energies agreed within 0.13 meV per atom in nine of ten, but about one magnetic run in fifty ended in another state."}, "notes": ["A learned potential took the relaxation's first steps, and DFT finished it. No distortion of lower symmetry was looked for, except any that an order of spins or orbitals brings, so the crystal may be unstable against one.", "The values with spin–orbit coupling rest on a further run, with no atom moved. All the others leave it out.", "The hull is built from a list of measured and predicted phases of these elements, in the same method. Most of those were relaxed by a learned potential and then loosely by DFT, which in a few left the potential's cell as it was.", "In our tests the cohesive energies of 22 transition metals missed by 0.4 eV per atom on average, and a compound carries its elements' errors in proportion.", "The states at the Fermi level are averaged over about 0.1 eV.", "A label such as Sr1 counts that element's sites, in the structure's order.", "Our list of phases has no other structure of this formula, so none was compared."], "values": {"formation_energy_eV_per_atom": -0.24, "energy_above_hull_meV_per_atom": 0, "cohesive_energy_eV_per_atom": 5.61, "band_gap_eV": 0.0, "states_at_fermi_level_per_eV_per_atom": 0.29, "unenhanced_sommerfeld_coefficient_mJ_per_K2_per_mol_of_atoms": 0.68, "density_g_per_cm3": 5.53, "volume_Å3_per_atom": 18.88, "magnetic_order": "none", "formation_energy_with_spin_orbit_eV_per_atom": -0.231, "band_gap_with_spin_orbit_eV": 0.0, "states_at_fermi_level_with_spin_orbit_per_eV_per_atom": 0.29, "dimensions_of_bonding": 3, "is_polar": false, "nearest_neighbours_Å": {"C–C": 1.29, "Ir–C": 1.96, "Sr–C": 2.72}, "neighbours": {"Sr1": "4 C at 2.80 Å [SrC₄ square; 4 more C at 3.26 Å]", "Sr2": "7 C (3 at 2.72 to 2.76 and 4 at 3.10 to 3.12 Å)", "Ir": "2 C at 1.96 Å (180° apart)", "C1": "1 C at 1.29 Å and 5 Sr (1 at 2.72, 2 at 3.10 and 2 at 3.12 Å)", "C2": "1 C at 1.29 Å, 1 Ir at 1.96 Å (C–C–Ir 178°) and 4 Sr (2 at 2.76 and 2 at 2.80 Å)"}, "shortest_distances_of_other_pairs_Å": {"Sr–Ir": 3.1, "Sr–Sr": 3.37, "Ir–Ir": 3.91}, "lowest_mixture_of_other_formulas": [{"formula": "Sr2C3", "space_group": "C2/m", "share_of_atoms": 0.764, "formation_energy_eV_per_atom": -0.172, "structure_is_from": "our own calculations"}, {"formula": "SrIr2", "space_group": "P4_132", "share_of_atoms": 0.188, "formation_energy_eV_per_atom": -0.379, "structure_is_from": "our own calculations"}, {"formula": "SrC6", "space_group": "P6_3/mmc", "share_of_atoms": 0.049, "formation_energy_eV_per_atom": -0.081, "structure_is_from": "the Materials Project"}], "energy_above_that_mixture_meV_per_atom": -34}, "structure": {"cell": {"a": 16.376, "b": 3.908, "c": 4.826, "beta": 102.02}, "sites": [["Sr", "2a", 0, 0, 0], ["Sr", "4i", 0.1694, 0, 0.7047], ["Ir", "2d", 0, 0.5, 0.5], ["C", "4i", 0.3391, 0, 0.7979], ["C", "4i", 0.4018, 0, 0.6731]], "relaxed_in": "r²SCAN", "before_relaxation": {"source": "a calculated one from the Alexandria database", "space_group": "C2/m", "cell": {"a": 16.431, "b": 3.934, "c": 4.875, "beta": 102.4}, "sites": [["Sr", "2a", 0, 0, 0], ["Sr", "4i", 0.1697, 0, 0.7024], ["Ir", "2d", 0, 0.5, 0.5], ["C", "4i", 0.3391, 0, 0.7978], ["C", "4i", 0.4017, 0, 0.673]]}}, "notes_on_the_results": {"notes": ["Through its 4 C, Sr1 shares edges with 4 Sr, and corners with 4 Sr (Sr–C–Sr 169°). Through its 7 C, Sr2 shares faces with 2 Sr, edges with 7 Sr, and corners with 6 Sr. That count leaves out Ir.", "The formation energy is relative to fcc Sr (ferromagnetic in r²SCAN, unlike the real metal; the moments lower that metal by about 8 meV per Sr atom), fcc Ir and graphite.", "The relaxed crystal is itself among the listed phases, one from Alexandria.", "No moments survive from a start with parallel spins."]}, "run_times": {"relaxation_and_ground_state": ["The learned potential PET-MAD, first guess at the structure, which DFT may not use (8 atoms): 20 s on 4 vCPUs (AMD EPYC).", "r²SCAN single point, 3 runs (8 atoms): from 9 s (64 k-points, spin-polarised) to 15 s (225 k-points, spin-polarised, light settings) on 4 vCPUs (AMD EPYC), summing to 35 s.", "r²SCAN single point (8 atoms, 675 k-points): 8 s on 16 vCPUs (AMD EPYC).", "r²SCAN relaxation (8 atoms, 280 k-points, 8 steps): 13 s on 16 vCPUs (AMD EPYC).", "r²SCAN single point with band energies (8 atoms, 280 k-points, bands at 429 k-points): 10 s on 16 vCPUs (AMD EPYC).", "r²SCAN single point with density of states (8 atoms, 120 k-points, 960-point k-mesh for the density of states): 7 s on 16 vCPUs (AMD EPYC).", "r²SCAN+SOC single point with density of states (8 atoms, 120 k-points, 960-point k-mesh for the density of states): 19 s on 16 vCPUs (AMD EPYC).", "Together these used 19 vCPU-minutes."]}}